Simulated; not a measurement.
{"formula": "CsSc(CO3)2", "space_group": "C2/c", "property": "refractive index and optical absorption", "method": {"name": "r²SCAN by independent particles, moved to HSE06's gap, without excitons, local fields, phonons or spin–orbit coupling", "program": "dft", "known_error": "In our tests on 54 crystals with direct gaps over 1.2 eV, it missed the refractive index measured below the gap by 3% on average, while Abbe numbers were about a quarter too high, and absorption near the edge was often only half the measured."}, "notes": ["Local fields, which are strong in a molecule or a molecular ion, would lower the index most along its bonds, and can halve the birefringence, though they hardly changed a carbonate's.", "Coordinates of k are in the reciprocal axes of the conventional cell.", "The remaining notes are on the crystal's structure and ground state.", "The gap in r²SCAN is typically 20 to 30% too narrow, by our tests."], "caution": "The crystal's structure or ground state is in some doubt; see the notes after the results.", "structure": {"cell": {"a": 8.793, "b": 9.453, "c": 7.529, "beta": 113.4}, "sites": [["Cs", "4e", 0, 0.108, 0.25], ["Sc", "4e", 0, 0.6546, 0.25], ["C", "8f", 0.2054, 0.3877, 0.202], ["O", "8f", 0.0899, 0.3439, 0.0456], ["O", "8f", 0.1582, 0.1816, 0.7222], ["O", "8f", 0.1857, 0.5008, 0.7875]], "relaxed_in": "r²SCAN", "starting_structure": "a calculated one from the Alexandria database"}, "values": {"refractive_index_at_long_wavelengths": 1.67, "electronic_permittivity": 2.78, "refractive_index_at_589_nm": 1.69, "refractive_index_at_589_nm_by_polarisation": {"at 32° from c": 1.63, "along b": 1.69, "at 55° from a": 1.74}, "birefringence_at_long_wavelengths": 0.109, "birefringence_at_589_nm": 0.115, "abbe_number": 49, "onset_of_direct_absorption_at_1_per_μm_eV": 6.0, "onset_above_band_gap_eV": 0.53, "onset_of_direct_absorption_at_10_per_μm_eV": 6.61, "direct_absorption_at_589_nm_per_μm": 0, "efficiency_of_an_ideal_solar_cell_0.5_μm_thick_by_direct_absorption_percent": 0.0}, "ground_state": {"method": "r²SCAN", "program": "dft", "energy_above_hull_meV_per_atom": 20, "magnetic_order": "none"}, "notes_on_the_results": {"notes": ["Every transition is moved up by 1.41 eV, which makes the least direct gap 5.76 eV, as in HSE06. The band gap in HSE06 is 5.47 eV, and without phonons nothing is absorbed between the two.", "The transition across r²SCAN's least direct gap, at the zone-boundary point k = (0, 1, 0), is forbidden or nearly so: its Kane energy 2|p|²/m is under 0.01 eV. The first transition at that point whose mean Kane energy is 1 eV or more lies 0.95 eV higher.", "Some polarisation reaches 1 per μm at 5.98 eV, and at 6.06 eV all of them do, a spread of 0.08 eV. The first polarisation lies at 38° from a and the last at 10° from c, 85° apart.", "Up to 13 eV, the mean ε₂, smoothed by 0.1 eV, has peaks of 2.8 at 7.4 eV and 2.6 at 9.4 eV.", "The onsets share the error of HSE06's gap. In our tests on crystals other than halides to which it gave 4 to 6 eV, HSE06 missed 14 measured band gaps by 0.4 eV on average, nearly always too narrow, and 28 edges of absorption by as much, either way.", "The remaining notes are on the crystal's structure and ground state.", "The crystal lies 20 meV per atom above another structure of this formula, one from our own calculations in space group R-3m."]}, "run_times": {"this_property": ["HSE06 single point with band energies (20 atoms, 18 k-points, bands at 4 k-points): 14 s on 16 vCPUs (AMD EPYC).", "r²SCAN single point with independent-particle optics (20 atoms, 63 k-points, 136 bands, k·p interpolation between the k-points): 79 s on 4 vCPUs (Intel Xeon).", "r²SCAN single point with independent-particle optics (20 atoms, 63 k-points, 1 k-point for the optics, 46 empty bands): 30 s on 4 vCPUs (Intel Xeon).", "Together these used 11 vCPU-minutes."]}}